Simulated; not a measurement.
{"formula": "La2NiRhBi4", "space_group": "P-4m2", "property": "electric field gradients and quadrupole couplings", "method": {"name": "r²SCAN+rVV10", "program": "our DFT code", "known_error": "In our tests on 74 crystals, 83 quadrupole couplings of various elements lay typically 10% from the measured ones, and within 25% four times in five, though small ones can be far off."}, "notes": ["The gradients are for atoms at rest. Vzz is the tensor's principal value of largest size. A coupling is the size of eQVzz/h, for the isotope's tabulated quadrupole moment Q (Stone, IAEA, INDC(NDS)-0833, 2021, and for Bi arXiv:2503.19488). A site's number counts its element's sites in the structure's order. The gradients are calculated with harder PAW data than usual, which can change the gradients at elements other than Bi by about a tenth.", "Spin–orbit coupling is left out, which can move the gradients at and beside Bi. In our tests it moved some heavy elements' by next to nothing, and Bi's in Bi₂Se₃ by over half.", "The gradient at Ni is less sure than the known error says. In our repeats of gradients over 0.3 × 10²¹ V/m² that passed our other checks, our DFT code's and VASP's sizes differed by over a quarter at 17 of 48 sites of Ni and 12 of 44 of Ir, against 4% of all others."], "caution": "Some of these results are doubtful; see the notes after them.", "structure": {"cell": {"a": 4.606, "c": 9.93}, "sites": [["La", "2g", 0, 0.5, 0.233], ["Ni", "1a", 0, 0, 0], ["Rh", "1b", 0.5, 0.5, 0], ["Bi", "1c", 0.5, 0.5, 0.5], ["Bi", "1d", 0, 0, 0.5], ["Bi", "2g", 0, 0.5, 0.8588]], "relaxed_in": "r²SCAN+rVV10", "starting_structure": "a calculated one from the Open Quantum Materials Database"}, "values": {"sites": {"La": {"Vzz_1e21_V_per_m2": -3.55, "asymmetry": 0.55, "isotope": "139La", "quadrupole_coupling_size_MHz": 17.7, "highest_NQR_line_MHz": 3.67}, "Ni": {"Vzz_1e21_V_per_m2": 2.02, "asymmetry": 0.0, "isotope": "61Ni", "quadrupole_coupling_size_MHz": 7.91, "highest_NQR_line_MHz": 3.95}, "Rh": {"Vzz_1e21_V_per_m2": 2.26, "asymmetry": 0.0}, "Bi1": {"Vzz_1e21_V_per_m2": -80.2, "asymmetry": 0.0, "Vzz_axis": "along c", "isotope": "209Bi", "quadrupole_coupling_size_MHz": 818, "highest_NQR_line_MHz": 136}, "Bi2": {"Vzz_1e21_V_per_m2": -79.7, "asymmetry": 0.0, "Vzz_axis": "along c", "isotope": "209Bi", "quadrupole_coupling_size_MHz": 814, "highest_NQR_line_MHz": 136}, "Bi3": {"Vzz_1e21_V_per_m2": 17.2, "asymmetry": 0.57, "Vzz_axis": "along c", "isotope": "209Bi", "quadrupole_coupling_size_MHz": 176, "highest_NQR_line_MHz": 28.5}}}, "ground_state": {"method": "r²SCAN+rVV10", "program": "our DFT code", "energy_above_hull_meV_per_atom": 72, "magnetic_order": "none"}, "notes_on_the_results": {"notes": ["By Löwdin's projections, Bi1's p orbital along the axis of Vzz holds 1.35 electrons, and the two across it 0.99 each on average; Bi2's p orbital along the axis of Vzz holds 1.36 electrons, and the two across it 1.00 each on average; Bi3's p orbital along the axis of Vzz holds 1.13 electrons, and the two across it 1.18 each on average. These counts move charge from anions to cations, so they compare only between sites with like neighbours, and to about 0.03 electron. In our tests such counts followed large changes of a gradient, but not always those of about 10%.", "At La, Ni and Rh, a coarser mesh of k-points may change the gradient by up to a quarter, or by 0.04 × 10²¹ V/m² where it is small."]}, "run_times": {"this_property": ["Our DFT code, r²SCAN+rVV10 single point with electric field gradients, 2 runs (8 atoms, 800 eV cutoff): 67 s (968 k-points) and 1.7 min (1,960 k-points) on 16 vCPUs (AMD EPYC).", "Our DFT code, r²SCAN+rVV10 single point (8 atoms, 432 k-points): 50 s on 4 vCPUs (AMD EPYC).", "Together these used 48 vCPU-minutes."]}}